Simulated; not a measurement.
{"formula": "V3Cr3Ga2", "space_group": "R32", "property": "electric field gradients and quadrupole couplings", "method": {"name": "r²SCAN", "program": "dft", "known_error": "In our tests on 74 crystals, none a known magnet or with a U, 83 quadrupole couplings lay typically 10% from the measured ones, but small ones can be far off, and in four salts with nearly degenerate d orbitals Fe's Mössbauer splittings were mostly 1.6 to 3 times too large."}, "notes": ["The gradients are for atoms at rest. Vzz is the tensor's principal value of largest size. A coupling is the size of eQVzz/h, for the isotope's tabulated quadrupole moment Q (Stone, IAEA, INDC(NDS)-0833, 2021).", "The gradients are those of the magnetic state, whose order, uneven filling of the orbitals or slight distortion can give a site a gradient or an asymmetry that the structure's symmetry forbids. Where it makes a site's atoms differ, the largest is given. An NQR line leaves out the hyperfine field of that order, which would split it.", "The remaining notes are on the crystal's structure and ground state.", "r²SCAN puts the magnetic metals Cr, Fe and Co too low in energy beside many of their compounds, so one that has been made can seem unstable, most of all where that element is among its competing phases.", "r²SCAN can give a metal moments that are too large, or that the real one lacks, and can choose the wrong order.", "r²SCAN's large moments on V made several metals' volumes over 5% too large in our tests."], "caution": "Some of these results are doubtful; see the notes after them.", "structure": {"cell": {"a": 6.796, "c": 8.357}, "sites": [["V", "9d", 0.7463, 0, 0], ["Cr", "9e", 0.2607, 0, 0.5], ["Ga", "6c", 0, 0, 0.2554]], "relaxed_in": "r²SCAN", "starting_structure": "a calculated one from the Open Quantum Materials Database"}, "values": {"sites": {"V": {"Vzz_1e21_V_per_m2": -2.1, "asymmetry": 0.28, "isotope": "51V", "quadrupole_coupling_size_MHz": 2.64, "highest_NQR_line_MHz": 0.562}, "Cr": {"Vzz_1e21_V_per_m2": 1.31, "asymmetry": 0.71, "isotope": "53Cr", "quadrupole_coupling_size_MHz": 4.74, "highest_NQR_line_MHz": 2.56}, "Ga": {"Vzz_1e21_V_per_m2": 1.4, "asymmetry": 0.0, "Vzz_axis": "along c", "isotope": "69Ga", "quadrupole_coupling_size_MHz": 5.79, "highest_NQR_line_MHz": 2.89}}}, "ground_state": {"method": "r²SCAN", "program": "dft", "energy_above_hull_meV_per_atom": 42, "magnetic_order": "ferrimagnetic"}, "notes_on_the_results": {"notes": ["By Löwdin's projections, Ga's p orbital along the axis of Vzz holds 0.96 electrons, and the two across it 0.97 each on average. These counts move charge from anions to cations, so they compare only between sites with like neighbours, and to about 0.03 electron. In our tests an imbalance of under 0.2 electron followed the gradient poorly.", "At V and Cr, a coarser mesh of k-points may change the gradient by up to a quarter, or by 0.04 × 10²¹ V/m² where it is small."]}, "run_times": {"this_property": ["r²SCAN single point with electric field gradients, 2 runs (8 atoms, spin-polarised): 78 s (2,048 k-points) and 2.1 min (3,456 k-points) on 16 vCPUs (AMD EPYC).", "r²SCAN single point (8 atoms, 864 k-points, spin-polarised): 47 s on 16 vCPUs (AMD EPYC).", "Together these used 67 vCPU-minutes."]}}